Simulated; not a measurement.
{"formula": "Ca4AgAuN2", "space_group": "Amm2", "property": "optical response and colour of a metal", "method": {"name": "r²SCAN", "program": "dft", "known_error": "In our tests on 21 metals, its reflectance near 633 nm missed the measured one by 4 percentage points in the median, but by 19 to 28 in copper, TiN and AuAl₂, and in an earlier test by 38 in VN."}, "notes": ["The spectrum is that of independent particles, without local fields or spin–orbit coupling. The free electrons' damping isn't calculated, but taken as 0.1 eV. The transitions between bands are smeared by 0.1 eV, and their lifetimes, which would smooth peaks and dips, are left out.", "A reflectance is a flat surface's at normal incidence, and the colour is that of its mirror reflection in daylight. They and ε are means over polarisations. The film is free-standing and has that mean ε, and the sunlight is AM1.5G. The sphere is far smaller than the wavelength, and a value for a range is a mean over photon energy."], "caution": "Some of these results are doubtful; see the notes after them.", "values": {"unscreened_plasma_energy_of_free_electrons_eV": null, "polarisation_of_plasmon_and_onset": "none, as they are those of the mean ε", "lowest_plasmon_eV": null, "interband_onset_eV": null, "reflectance_percent": {"450 nm": 46, "550 nm": 44, "633 nm": 43, "650 nm": 44}, "permittivity_at_633_nm": {"ε1": 2.7, "ε2": 15}, "interband_ε2": {"0.5 eV": 27, "0.75 eV": 3.7, "1 eV": 1.6, "1.25 eV": 6.3, "1.5 eV": 16, "2 eV": 15, "3 eV": 7.1, "5 eV": 4.0}, "colour_CIELAB": {"L*": 73, "a*": -1, "b*": 0, "C*": 1}, "sunlight_absorbed_by_an_opaque_piece_percent": 55, "daylight_through_a_10_nm_film_percent": 34, "width_of_hyperbolic_range_eV": 0.56, "absorption_of_a_small_sphere_in_water_um2_per_um3": {"400 to 700 nm": 22, "700 to 1350 nm": 6.5}, "mean_interband_ε2_from_800_to_2500_nm": 7.5}, "structure": {"cell": {"a": 4.917, "b": 3.543, "c": 18.259}, "sites": [["Ca", "2a", 0, 0, 0], ["Ca", "2a", 0, 0, 0.1775], ["Ca", "2b", 0.5, 0, 0.3891], ["Ca", "2b", 0.5, 0, 0.5669], ["Ag", "2a", 0, 0, 0.8223], ["Au", "2b", 0.5, 0, 0.7447], ["N", "2a", 0, 0, 0.5897], ["N", "2b", 0.5, 0, 0.9764]], "relaxed_in": "r²SCAN", "starting_structure": "a calculated one from the Open Quantum Materials Database"}, "ground_state": {"method": "r²SCAN", "program": "dft", "energy_above_hull_meV_per_atom": 0, "magnetic_order": "none"}, "notes_on_the_results": {"notes": ["In this method it is a semimetal, whose few free carriers depend on how the Fermi level is smeared. Their plasma energy comes out about 0.8 eV (1.0 along a, 0.9 along b and 0.1 along c), which is too rough to count as a value, and the plasmon gets none either.", "Up to 8 eV, the mean ε₂ of the transitions between bands has local peaks of 20 at 1.7 eV and 4.8 at 5.3 eV. It is already over 1 at 0.3 eV, the lowest energy that is looked at, so no onset is given.", "At 633 nm, by axis, ε is −4.1 + 24i along a, 2.3 + 5.0i along b and 9.9 + 17i along c. Depending on the polarisation, it reflects 60% along a, 24% along b and 46% along c, a contrast of 35 points by the unrounded values.", "Between 0.5 and 5 eV, a small sphere of it in water absorbs with its most prominent peak at 3.87 eV, where its cross-section for each volume is 75 μm² per μm³ and ε is −1.9 + 3.7i for the polarisation that absorbs most. The sphere's plasmon needs ε₁ near −3.5 and a small ε₂.", "From 0.50 eV to 1.06 eV the crystal is hyperbolic: ε₁ is negative for one polarisation and positive for another, and in both larger in size than ε₂. The loss matters least at 0.84 eV, where ε is 13 + 1.0i along a, −17 + 5.7i along b and 14 + 0.41i along c. Its lower end is set by the negative ε₁, and just beyond it ε is −80 + 82i along b. Its upper end is set by the negative ε₁, and just beyond it ε is −2.8 + 3.1i along b.", "The remaining notes are on the crystal's structure and ground state.", "The ground state's bands, in r²SCAN, touch or overlap only slightly, and that functional can close a real gap."]}, "run_times": {"this_property": ["r²SCAN single point with independent-particle optics (8 atoms, 200 k-points, 67 empty bands): 29 min on 4 vCPUs (AMD EPYC)."]}}